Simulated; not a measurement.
{"formula": "Rb2TiSi6O15", "space_group": "Cc", "property": "spin–orbit splittings at the band edges", "method": {"name": "r²SCAN with spin–orbit coupling", "program": "dft", "known_error": "In our tests on 11 semiconductors with no atom heavier than tellurium, r²SCAN's split-off energies were typically 5% under the measured ones (in Carrier and Wei, arXiv:cond-mat/0403409), while its gaps are usually too narrow, and its spin splittings have had only one test against measurement (Sakano et al., arXiv:1205.3005)."}, "notes": ["The bands, and so the gap, were made self-consistent with spin–orbit coupling, with no atom moved.", "Coordinates of k are in the reciprocal axes of the conventional cell.", "The remaining notes are on the crystal's structure and ground state.", "In a wide-gap oxide of Ti, V, Nb, Ta, Mo or W, the gap in r²SCAN is typically 0 to 15% below the measured edge of absorption, by our tests."], "structure": {"cell": {"a": 12.765, "b": 7.346, "c": 15.123, "beta": 105.09}, "sites": [["Rb", "4a", 0, 0.1237, 0], ["Rb", "4a", 0.0167, 0.3682, 0.3319], ["Ti", "4a", 0.283, 0.2601, 0.9274], ["Si", "4a", 0.0578, 0.1787, 0.7673], ["Si", "4a", 0.2222, 0.4315, 0.5615], ["Si", "4a", 0.2359, 0.0743, 0.2778], ["Si", "4a", 0.2871, 0.0278, 0.5906], ["Si", "4a", 0.3242, 0.4488, 0.2665], ["Si", "4a", 0.4962, 0.1022, 0.0775], ["O", "4a", 0.0443, 0.3012, 0.6762], ["O", "4a", 0.0971, 0.4997, 0.5501], ["O", "4a", 0.1057, 0.0214, 0.2498], ["O", "4a", 0.1343, 0.2765, 0.8545], ["O", "4a", 0.2164, 0.2096, 0.556], ["O", "4a", 0.2374, 0.1405, 0.027], ["O", "4a", 0.2364, 0.2968, 0.2808], ["O", "4a", 0.2694, 0.4937, 0.9811], ["O", "4a", 0.2897, 0.0074, 0.1972], ["O", "4a", 0.2975, 0.4886, 0.6608], ["O", "4a", 0.2981, 0.02, 0.8716], ["O", "4a", 0.3355, 0.3819, 0.8336], ["O", "4a", 0.4148, 0.0625, 0.5914], ["O", "4a", 0.4369, 0.2398, 0.9991], ["O", "4a", 0.441, 0.3445, 0.2892]], "relaxed_in": "r²SCAN", "starting_structure": "a measured one from the Crystallography Open Database"}, "values": {"r²SCAN_gap_without_the_coupling_eV": 4.16, "r²SCAN_gap_with_the_coupling_eV": 4.16, "valence_top_at": "near k = (0.96, 0, 0)", "conduction_bottom_at": "near k = (0.96, 0, 0)", "valence_spin_splitting_meV": 0, "valence_spin_splitting_coefficient_α_eV_Å": "under 0.05", "conduction_spin_splitting_meV": 0, "conduction_spin_splitting_coefficient_α_eV_Å": "under 0.05"}, "ground_state": {"method": "r²SCAN", "program": "dft", "energy_above_hull_meV_per_atom": 0, "magnetic_order": "none"}, "notes_on_the_results": {"notes": ["Without the coupling, neither edge is a threefold level that lies clear of the other bands, so no split-off energy is given.", "Spins at the valence edge: the band's two branches lie within 1 meV of each other. Near the zone-boundary point k = (1, 0, 0) they have no splitting that is linear in k, or one with a coefficient under 0.05 eV Å.", "Spins at the conduction edge: the band's two branches lie within 1 meV of each other. Near the zone-boundary point k = (1, 0, 0) they have no splitting that is linear in k, or one with a coefficient under 0.05 eV Å. The fit gives about 0.006, which is too small to be resolved here."]}, "run_times": {"this_property": ["r²SCAN+SOC single point with band energies (48 atoms, 15 k-points, with a search for the band edges over many further k-points): 3.1 min on 16 vCPUs (AMD EPYC)."]}}